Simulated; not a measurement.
{"formula": "Sc3SnC", "space_group": "Pm-3m", "property": "surface energy and work function", "of": {"face": "(1 1 1)", "terminations": ["C, with Sc3Sn at 1.31 Å beneath it as cut", "Sc3Sn, with C at 1.30 Å beneath it as cut"]}, "method": {"name": "r²SCAN on a slab", "program": "dft", "known_error": "In our r²SCAN tests, work functions were 0.2 eV too low on average and up to 0.7 (37 faces of 16 crystals), and five elements' mean surface energies within 21% of measurement; compounds' are untested."}, "notes": ["The surface stress is rough: in our test on one face of a metal, it went from 0.8 to 1.9 N/m with the mesh and the thickness.", "The cut breaks 16.9 Sc–Sc (3.20 Å), 16.9 Sc–Sn (3.20 Å) and 8.5 Sc–C (2.26 Å) bonds per nm², for the two new faces together.", "The slab's two sides differ, so its energy and stress are their means, and any pair of numbers is in the order of the terminations.", "The slab is bare and stoichiometric. A learned potential (PET-OMat) chose its cut and starting positions, from which r²SCAN relaxed it, with its middle held. A reconstruction may have been missed, and no other thickness was tried.", "The values leave out spin–orbit coupling."], "values": {"mean_surface_energy_J_per_m2": 1.97, "work_function_eV": [4.39, 3.85], "mean_tensile_surface_stress_averaged_over_directions_N_per_m": 0.4, "outer_atoms_move_out_from_slab_middle_A": [{"C": -0.32}, {"Sc": 0.02, "Sn": 0.05}]}, "structure": {"cell": {"a": 4.523}, "sites": [["Sc", "3c", 0, 0.5, 0.5], ["Sn", "1a", 0, 0, 0], ["C", "1b", 0.5, 0.5, 0.5]], "relaxed_in": "r²SCAN", "starting_structure": "a calculated one from the Materials Project", "slab": {"atoms": 30, "thickness_A": 15.7, "surface_cell": {"a": 6.4, "b": 6.4, "gamma": 60.0}}}, "ground_state": {"method": "r²SCAN", "program": "dft", "energy_above_hull_meV_per_atom": 0, "magnetic_order": "none"}, "notes_on_the_results": {"notes": ["Another cut of this face gives 1.95 J/m²."]}, "run_times": {"this_property": ["The learned potential PET-OMat, first guess at the structure, which DFT may not use (5 atoms): 9 s on 4 vCPUs (AMD EPYC).", "The learned potential PET-OMat, screening and relaxations of candidate slabs, 3 runs (at most 112 atoms): from 26 s (1 face) to 79 s (7 faces) on 16 vCPUs (AMD EPYC), summing to 2.3 min.", "r²SCAN relaxation in a fixed cell, 5 runs (cell with vacuum): from 13 s (15 atoms, 64 k-points, 4 steps) to 1.8 min (60 atoms, 24 k-points, 6 steps) on 16 vCPUs (AMD EPYC), summing to 4.6 min.", "r²SCAN single point, 4 runs: from 15 s (5 atoms, 2,160 k-points) to 36 s (15 atoms, 144 k-points, cell with vacuum) on 4 vCPUs (AMD EPYC), summing to 1.9 min.", "r²SCAN single point, 5 runs: from 35 s (10 atoms, 1,125 k-points) to 91 s (60 atoms, 45 k-points, cell with vacuum) on 16 vCPUs (AMD EPYC), summing to 4.3 min.", "Together these used 3.1 vCPU-hours.", "These runs were for 5 cuts of its faces together."]}}